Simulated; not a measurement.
{"property": "core-level binding energies and their shifts (XPS)", "surface": "α-cristobalite SiO₂(101) with 4.9 F per nm²", "species": "SiMe2(NMe2)2 (bis(dimethylamino)dimethylsilane), adsorbed whole. 1 of its N is bonded to 1 Si of the surface.", "structure_from": "r²SCAN+rVV10 in our DFT code relaxed it, after a search with a learned potential. It's the lowest structure found in which the adsorbate stays whole, and its reactions, which may lead lower, weren't searched for. In that functional it lies at -0.59 eV from the clean slab and the free adsorbate.", "series": ["Core levels after adsorption of SiMe2(NMe2)2 on fluorinated crystalline oxides, changing the oxide", "Core levels after adsorption of SiMe2(NMe2)2 on α-cristobalite SiO₂(101), changing how the surface is ended"], "slab": "The slab was cut from the bulk crystal, with two sheets of tetrahedra. Its lowest layers are held at the bulk's places, and their cut bonds are capped with H. Its top was annealed with the learned potential PET-MAD-S 1.6, and r²SCAN+rVV10 then chose among several forms. Here its cell has 56 O, 33 Si, 26 H, 8 F, 6 C and 2 N in all, on 1.63 nm², which makes 0.61 of the added species per nm².", "definition": "A binding energy is the energy that takes one electron out of that atom's core shell, with the other electrons relaxed and the nuclei held, as in the main line of an X-ray photoelectron spectrum (XPS). It counts from the clean face's vacuum level, with the substrate's own lines held where they are on the clean face, as spectra are aligned in practice. A measured spectrum counts from the sample's Fermi level, and so lies several eV lower, so it's the distances between the lines here, the substrate's included, that compare with one. A shift is this line less the other, so that a positive one is a higher binding energy. Its initial-state part is the change in the depth of the shell's Kohn–Sham level without a hole, and its final-state part is the rest, which is negative where the hole is better screened. Satellites, multiplets and vibrations are left out.", "method": "Plane-wave PAW DFT in VASP 6.6.1, in r²SCAN, HSE06 and PBEsol, all on that one structure, with a cutoff of 450 eV, real-space projectors, Gaussian smearing of 0.05 eV, the Γ point, and the Coulomb kernel cut off across the vacuum. The PAW files are O, Si_GW, H, F, C and N_GW. Each energy is the difference of two self-consistent total energies, with and without the hole (ΔSCF). The hole is spherical and has no spin, and the rest of the core is frozen. The runs have no spin. The electron leaves the slab. Our own classical correction turns the thin slab, with a hole in every cell, into a thick solid with one hole. It treats the hole as a charge in a layered dielectric (after Komsa and Pasquarello, Phys. Rev. Lett. 110, 095505, 2013), whose permittivity is the slab's own answer to a field in r²SCAN. With a hole the bands' fillings are held, with few or no empty bands, so VASP's warnings of too few bands and of their order are expected. The energy is minimised until a step gains under 3 meV, or for at most 16 steps (twice, if those still gain over 30), in PBEsol from the ground state's orbitals, and then in each other functional from the last one's. That aims at the state which grows out of the ground state, though where the hole pulls an empty level down, electrons can drift into it. Charges are Bader's, from critic2, and count the hole's own. They're only a rough guide to a shift, since a hole makes its atom's basin swell, and the border between two atoms of one element moves easily. So a species' gain of Bader electrons overstates what the hole draws from the slab, most of all where its atom is bonded to the surface. A bond here is a distance within about 0.4 Å of the sum of two covalent radii.", "scale": "The calculation gives only differences, so each functional is made to match one measured line of each element, which no shift depends on: Si 2p3/2 at 107.1 eV in SiH4 gas (our estimate from the 107.3 eV that Ozaki et al., 2016 give for Si 2p, which we take for the doublet's centre); N 1s at 405.52 eV in NH3 gas (as given by Jana and Herbert, 2023); C 1s at 290.84 eV in CH4 gas (as given by Wang and Chong, 2025); O 1s at 539.9 eV in H2O gas (as given by Ozaki et al., 2016).", "known_errors": "Our lab check was on OH, water and small molecules on oxides, half of them on TiO₂. r²SCAN missed 14 measured shifts between two lines of one element in one sample by 0.30 eV on average, or 11% of their mean size (HSE06 by 0.31 eV and PBEsol by 0.29 eV), and by 1.1 at most, and had the right sign in 14 of the 14 of 0.2 eV or more. It missed 4 distances between lines of unlike elements by 0.34 eV on average, or 0.16% (HSE06 by 0.26 eV and PBEsol by 0.53 eV), and by 0.5 at most. That met our own marks. It had no case like this one, with such a species on this sort of substrate, so these values' errors may be larger. On the molecules by which we chose the PAW files, r²SCAN's shifts differed on average from those of all-electron PySCF, whose whole core relaxes, by 0.18 eV for Si (7%; 6 molecules; 0.11 eV in the final-state part alone), 0.04 eV for N (1%; 8 molecules; 0.02 eV in the final-state part alone), 0.05 eV for C (1%; 10 molecules; 0.03 eV in the final-state part alone) and 0.03 eV for O (2%; 8 molecules; 0.05 eV in the final-state part alone). In tests on a few insulators and semiconductors, a line moved by 0.03 eV on average and 0.16 at most with the holes twice as far apart, at the same coverage (21 holes, in PBEsol); by 0.03 eV on average and 0.10 at most with a thicker slab (9 holes, in PBEsol); by 0.01 eV on average and 0.08 at most with a finer k-mesh (15 holes, in PBEsol); by 0.03 eV on average and 0.13 at most with a cutoff of 600 eV and exact projectors (9 holes, in r²SCAN). Between our thin slabs of one compound, the distance of the substrate's own lines from each other varies by up to about 0.4 eV (0.7 in SrTiO₃). No shift of a surface species from a free molecule was checked against measurements, and such a one also has the error of the face's vacuum level. The lines are for this coverage, and include the field of the species in the other cells. In three PBEsol tests outside metals, a quarter of the coverage moved a line by 0.14 to 0.37 eV, or 14 to 27% of the species' change to the vacuum level. A line also depends on its structure: bonds 0.02 Å shorter moved one molecule's Hf 4f by 0.22 eV.", "substrate": {"about": "Its own lines are of a hole on one atom near the clean slab's middle, which is only 4 Å under its outermost atoms, moved by their initial-state shifts to the mean of that element's atoms there.", "binding_energy_eV": {"Si 2p3/2": {"r²SCAN": 109.78, "HSE06": 109.84, "PBEsol": 109.51}, "O 1s": {"r²SCAN": 538.98, "HSE06": 538.97, "PBEsol": 538.93}}, "electronic_permittivity_in_the_slab's_middle_in_r²SCAN": 2.2, "change_of_the_vacuum_level_from_the_clean_face's_in_r²SCAN_eV": -1.19}, "lines": [{"line": "Si 2p3/2", "atom": "Si1", "which_is": "Si in SiMe2(NMe2)2, bonded to 2 N and 2 C", "atoms_like_it_with_itself": 1, "bond_lengths_ang": {"N": [1.71, 1.87], "C": [1.85, 1.86]}, "height_over_the_clean_face's_outermost_heavy_atom_ang": 1.9, "binding_energy_eV": {"r²SCAN": 107.33, "HSE06": 107.39, "PBEsol": 107.24}, "shifts": [{"from": "the substrate's own line", "eV": {"r²SCAN": -2.45, "HSE06": -2.45, "PBEsol": -2.26}, "initial-state_part_in_r²SCAN_eV": -1.88, "final-state_part_in_r²SCAN_eV": -0.57}, {"from": "free SiMe2(NMe2)2's Si bonded to 2 N and 2 C", "eV": {"r²SCAN": 1.39, "HSE06": 1.42, "PBEsol": 1.34}, "initial-state_part_in_r²SCAN_eV": 2.02, "final-state_part_in_r²SCAN_eV": -0.63}], "in_r²SCAN": {"bader_charge_without_and_with_the_hole_e": [2.9, 2.3], "species'_gain_of_bader_electrons_with_the_hole": 0.07, "correction_for_the_hole's_images_already_included_eV": 2.3}}, {"line": "N 1s", "atom": "N2", "which_is": "N in SiMe2(NMe2)2, bonded to 2 C and Si, and to Si of the surface", "atoms_like_it_with_itself": 1, "bond_lengths_ang": {"C": [1.49, 1.49], "Si": [1.87], "surface Si": [2.04]}, "height_over_the_clean_face's_outermost_heavy_atom_ang": 0.6, "binding_energy_eV": {"r²SCAN": 405.66, "HSE06": 405.76, "PBEsol": 405.74}, "shifts": [{"from": "free SiMe2(NMe2)2's N bonded to 2 C and Si", "eV": {"r²SCAN": 2.01, "HSE06": 2.08, "PBEsol": 1.93}, "initial-state_part_in_r²SCAN_eV": 2.98, "final-state_part_in_r²SCAN_eV": -0.97}], "in_r²SCAN": {"bader_charge_without_and_with_the_hole_e": [-1.52, -1.33], "species'_gain_of_bader_electrons_with_the_hole": 0.13, "correction_for_the_hole's_images_already_included_eV": 2.2}}, {"line": "C 1s", "atom": "C3", "which_is": "C in SiMe2(NMe2)2, bonded to 3 H and N", "atoms_like_it_with_itself": 4, "bond_lengths_ang": {"H": [1.09, 1.09, 1.09], "N": [1.49]}, "height_over_the_clean_face's_outermost_heavy_atom_ang": 1.1, "binding_energy_eV": {"r²SCAN": 291.89, "HSE06": 291.93, "PBEsol": 291.81}, "shifts": [{"from": "free SiMe2(NMe2)2's C bonded to 3 H and N", "eV": {"r²SCAN": 0.85, "HSE06": 0.88, "PBEsol": 0.79}, "initial-state_part_in_r²SCAN_eV": 1.62, "final-state_part_in_r²SCAN_eV": -0.77}], "in_r²SCAN": {"bader_charge_without_and_with_the_hole_e": [0.24, -0.82], "species'_gain_of_bader_electrons_with_the_hole": 0.09, "range_of_the_like_atoms'_initial-state_shifts_from_this_one_eV": [-0.13, 0.09], "correction_for_the_hole's_images_already_included_eV": 2.22}}, {"line": "N 1s", "atom": "N4", "which_is": "N in SiMe2(NMe2)2, bonded to 2 C and Si", "atoms_like_it_with_itself": 1, "bond_lengths_ang": {"C": [1.45, 1.45], "Si": [1.71]}, "height_over_the_clean_face's_outermost_heavy_atom_ang": 3.1, "binding_energy_eV": {"r²SCAN": 404.87, "HSE06": 404.92, "PBEsol": 404.98}, "shifts": [{"from": "free SiMe2(NMe2)2's N bonded to 2 C and Si", "eV": {"r²SCAN": 1.22, "HSE06": 1.24, "PBEsol": 1.17}, "initial-state_part_in_r²SCAN_eV": 1.75, "final-state_part_in_r²SCAN_eV": -0.53}], "in_r²SCAN": {"bader_charge_without_and_with_the_hole_e": [-1.57, -1.33], "species'_gain_of_bader_electrons_with_the_hole": 0.06, "correction_for_the_hole's_images_already_included_eV": 2.38}}, {"line": "C 1s", "atom": "C5", "which_is": "C in SiMe2(NMe2)2, bonded to 3 H and Si", "atoms_like_it_with_itself": 2, "bond_lengths_ang": {"H": [1.09, 1.09, 1.09], "Si": [1.86]}, "height_over_the_clean_face's_outermost_heavy_atom_ang": 2.7, "binding_energy_eV": {"r²SCAN": 290.56, "HSE06": 290.59, "PBEsol": 290.57}, "shifts": [{"from": "free SiMe2(NMe2)2's C bonded to 3 H and Si", "eV": {"r²SCAN": 0.98, "HSE06": 0.99, "PBEsol": 0.94}, "initial-state_part_in_r²SCAN_eV": 1.48, "final-state_part_in_r²SCAN_eV": -0.5}], "in_r²SCAN": {"bader_charge_without_and_with_the_hole_e": [-0.76, -1.4], "species'_gain_of_bader_electrons_with_the_hole": 0.06, "correction_for_the_hole's_images_already_included_eV": 2.34}}, {"line": "Si 2p3/2", "atom": "Si6", "which_is": "surface Si bonded to F and 3 O, and to N of the species", "atoms_like_it_with_itself": 1, "bond_lengths_ang": {"F": [1.63], "O": [1.65, 1.65, 1.71], "species N": [2.04]}, "height_over_the_clean_face's_outermost_heavy_atom_ang": -1.2, "binding_energy_eV": {"r²SCAN": 109.44, "HSE06": 109.52, "PBEsol": 109.13}, "shifts": [{"from": "the substrate's own line", "eV": {"r²SCAN": -0.34, "HSE06": -0.33, "PBEsol": -0.37}, "initial-state_part_in_r²SCAN_eV": 0.01, "final-state_part_in_r²SCAN_eV": -0.35}], "in_r²SCAN": {"bader_charge_without_and_with_the_hole_e": [3.23, 3.35], "correction_for_the_hole's_images_already_included_eV": 2.06}}], "agreement_of_the_functionals": {"shifts_whose_sign_they_agree_on": 7, "shifts_whose_sign_they_disagree_on": 0, "their_mean_span": "0.10 eV, or 7% of the shifts' mean size"}, "clean_face's_top_atoms'_binding_energies_in_r²SCAN_eV": ["Si bonded to F and 3 O, 1.4 Å deep: 110.02", "Si bonded to 4 O, 2.4 Å deep: 109.81", "Si bonded to F and 3 O, 1.9 Å deep: 110.06", "Si bonded to 4 O, 2.9 Å deep: 109.77"], "structure": {"about": "In Å, with z along the outward normal. The atoms with lines are numbered, and the rest of the species and the slab's nearest atoms follow.", "cell_ang": [[12.857, 0.0, 0.0], [-2.052, 12.692, 0.0], [0.0, 0.0, 24.0]], "atoms": ["Si1 0.00 0.00 0.00", "N2 -1.22 0.63 -1.27", "C3 -2.60 0.35 -0.76", "N4 0.18 1.19 1.23", "C5 -0.66 -1.57 0.75", "Si6 -1.00 -0.21 -3.12", "H -0.71 -2.36 0.01", "H 0.04 -1.88 1.53", "H -1.64 -1.47 1.21", "C 1.65 -0.29 -0.80", "H 1.56 -1.06 -1.58", "H 2.33 -0.66 -0.03", "H 2.09 0.59 -1.26", "C -0.75 1.34 2.33", "C 1.09 2.31 1.13", "H -1.41 2.21 2.20", "H -1.38 0.45 2.43", "H -0.21 1.47 3.27", "H 0.56 3.26 0.96", "H 1.80 2.17 0.32", "H 1.66 2.41 2.06", "C -1.09 2.11 -1.34", "H -2.79 -0.72 -0.78", "H -3.33 0.85 -1.38", "H -2.70 0.71 0.26", "H -0.05 2.39 -1.50", "H -1.43 2.57 -0.41", "H -1.69 2.49 -2.16", "F -1.10 -1.58 -2.24", "O -2.35 0.56 -3.64", "O 0.36 0.71 -3.27", "O -0.76 -1.13 -4.53", "F -4.89 2.49 -1.90", "O -3.42 4.05 -3.29", "O 1.41 -2.46 -3.77", "F -4.84 -1.36 -2.35", "F 4.26 1.80 -2.35", "O -0.97 4.10 -4.23", "F 0.59 4.95 -2.33", "O 1.40 3.06 -3.89", "Si 0.17 -2.40 -4.82", "F 2.47 -3.90 -1.91", "Si 1.27 1.49 -4.32", "Si -3.48 0.62 -4.78", "Si 2.69 -3.32 -3.36", "O 2.77 0.88 -4.28", "Si 0.55 4.41 -3.82", "F -1.09 -4.59 -2.31", "Si -2.43 4.79 -4.33", "Si -4.68 3.06 -3.36", "O 4.00 -2.39 -3.30", "O -4.47 1.84 -4.39"]}, "run_times": ["the ground state of a slab in VASP, in PBEsol and then r²SCAN and then HSE06, with its answer to a field (131 atoms): 1,347 s on 16 vCPUs (Intel Xeon).", "a core hole of a slab in VASP, in PBEsol and then r²SCAN and then HSE06, 6 runs (131 atoms): 763 to 1,108 s each on 16 vCPUs (AMD EPYC, Intel Xeon)."]}